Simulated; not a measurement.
{"formula": "LiBaLaBr6", "space_group": "P-31c", "property": "electric field gradients and quadrupole couplings", "method": {"name": "r²SCAN+rVV10", "program": "dft", "known_error": "In our tests on 74 crystals, 83 quadrupole couplings of various elements lay typically 10% from the measured ones, and within 25% four times in five, though small ones can be far off."}, "notes": ["The gradients are for atoms at rest. Vzz is the tensor's principal value of largest size. A coupling is the size of eQVzz/h, for the isotope's tabulated quadrupole moment Q (Stone, IAEA, INDC(NDS)-0833, 2021).", "The remaining notes are on the crystal's structure and ground state.", "The gap of a halide in r²SCAN+rVV10 is typically 25 to 35% too narrow, by our tests."], "values": {"sites": {"Li": {"Vzz_1e21_V_per_m2": -0.014, "asymmetry": 0.0, "isotope": "7Li", "quadrupole_coupling_size_MHz": 0.013, "highest_NQR_line_MHz": 0.007}, "Ba": {"Vzz_1e21_V_per_m2": 0.077, "asymmetry": 0.0, "isotope": "137Ba", "quadrupole_coupling_size_MHz": 0.438, "highest_NQR_line_MHz": 0.219}, "La": {"Vzz_1e21_V_per_m2": 1.71, "asymmetry": 0.0, "isotope": "139La", "quadrupole_coupling_size_MHz": 8.51, "highest_NQR_line_MHz": 1.82}, "Br": {"Vzz_1e21_V_per_m2": -6.3, "asymmetry": 0.78, "Vzz_axis": "at 80° to its shortest bond (to Li)", "isotope": "79Br", "quadrupole_coupling_size_MHz": 47.0, "highest_NQR_line_MHz": 25.8}}}, "structure": {"cell": {"a": 7.294, "c": 13.772}, "sites": [["Li", "2c", "1/3", "2/3", 0.25], ["Ba", "2b", 0, 0, 0], ["La", "2d", "2/3", "1/3", 0.25], ["Br", "12i", 0.0193, 0.3723, 0.1316]], "relaxed_in": "r²SCAN+rVV10", "starting_structure": "a calculated one from the Alexandria database"}, "ground_state": {"method": "r²SCAN+rVV10", "program": "dft", "energy_above_hull_meV_per_atom": 90, "magnetic_order": "none"}, "notes_on_the_results": {"notes": ["By Löwdin's projections, Br's p orbital along the axis of Vzz holds 1.88 electrons, and the two across it 1.80 each on average. These counts move charge from anions to cations, so they compare only between sites with like neighbours, and to about 0.03 electron. In our tests an imbalance of under 0.2 electron followed the gradient poorly."]}, "run_times": {"this_property": ["r²SCAN+rVV10 single point with electric field gradients (18 atoms, 75 k-points): 10 s on 16 vCPUs (Intel Xeon).", "r²SCAN+rVV10 single point (18 atoms, 75 k-points): 16 s on 16 vCPUs (Intel Xeon).", "Together these used 6.9 vCPU-minutes."]}}